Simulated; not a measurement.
{"formula": "Mn2RuSe4", "space_group": "C2/m", "property": "orbital make-up of the electronic states", "method": {"name": "r²SCAN, with Löwdin's projections of the states", "program": "our DFT code", "known_error": "In our tests on 61 crystals, our DFT code and VASP agreed within 0.05 eV on a centre and 1 point on a share nine times in ten, but another choice of orbitals often changes a share by 10 to 60% of itself, and typically moves a centre by 0.1 eV, or by 0.3 for an early metal's d and 0.7 for a metal's p."}, "notes": ["Our DFT code projects the states on free atoms' orbitals, made orthogonal by Löwdin's method, and our own script averages over energy, so counts and shares are approximate.", "A shell's centre is the mean energy of the middle 80% of its filled states, over all its element's atoms, and its marks are the means around their 10% and 90% points. Its count includes its share of the bonds, so a formally empty shell has one too.", "Energies are from the Fermi level, and states are counted down to −12 eV, or −17 for Se 4p. A shell may have gaps between its marks, so its centre is a mean and needn't be a level. Weight in a distant band can pull a mark far out, and the centre too.", "Densities of states are of both spins, and are converged to about 5%, except beside narrow peaks and in dips. Those at the Fermi level are averaged over about 0.1 eV, so beside a steep edge they take in its tail.", "The rest of the states lies in shells that aren't named, such as most elements' outer s, or in no orbital, as between the atoms. Most metals' empty p shells aren't projected on, so their neighbours' counts and shares take in part of that weight.", "These states are calculated without spin–orbit coupling, which would split Se 4p.", "The remaining notes are on the crystal's structure and ground state.", "Without a U, r²SCAN can turn an insulating sulfide or selenide with moments into a metal, as r²SCAN did GaV₄S₈ in our tests, though most such metals had no gap in HSE06 either.", "r²SCAN can give a metal moments that are too large, or that the real one lacks, and can choose the wrong order."], "structure": {"cell": {"a": 12.55, "b": 3.803, "c": 6.444, "beta": 118.27}, "sites": [["Mn", "4i", 0.2653, 0, 0.2909], ["Ru", "2a", 0, 0, 0], ["Se", "4i", 0.109, 0, 0.4404], ["Se", "4i", 0.3715, 0, 0.0236]], "relaxed_in": "r²SCAN", "starting_structure": "a calculated one from the Alexandria database"}, "values": {"filled_shells": {"Mn 3d": {"electrons_per_atom": 5.3, "centre_eV": -3.54, "lower_mark_eV": -5.0, "upper_mark_eV": -1.7}, "Ru 4d": {"electrons_per_atom": 7.1, "centre_eV": -2.41, "lower_mark_eV": -5.2, "upper_mark_eV": -0.7}, "Se 4p": {"electrons_per_atom": 4.6, "centre_eV": -3.78, "lower_mark_eV": -5.9, "upper_mark_eV": -1.1}}, "states_at_the_fermi_level_per_eV_per_atom": 0.33, "mean_states_per_eV_per_atom_in_ranges_from_the_fermi_level": {"−1.5 to 0 eV": 0.63, "−0.3 to 0 eV": 0.33, "0 to 0.3 eV": 0.34, "0 to 1.5 eV": 0.46}, "shares_at_the_fermi_level_percent": {"Se 4p": 54, "Ru 4d": 25, "Mn 3d": 17, "the rest": 4}, "states_at_the_fermi_level_per_eV_per_atom_of_its_element": {"Mn 3d": 0.19, "Ru 4d": 0.57, "Se 4p": 0.31}}, "ground_state": {"method": "r²SCAN", "program": "our DFT code", "energy_above_hull_meV_per_atom": 135, "magnetic_order": "ferromagnetic"}, "notes_on_the_results": {"notes": ["Within 1.5 eV of the Fermi level the density of states, per eV and atom and averaged over about 0.1 eV, is highest (1.09) at −1.00 eV. It stays above half of that from −1.43 to −0.53 eV. Within 1.5 eV of the Fermi level it is lowest (0.26) at +0.45 eV."]}, "run_times": {"this_property": ["Our DFT code, r²SCAN single point with density of states (7 atoms, 600 k-points, 3,888-point k-mesh for the density of states, spin-polarised): 77 s on 16 vCPUs (AMD EPYC)."]}}